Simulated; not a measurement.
{"formula": "GeTe", "space_group": "R3m", "property": "Seebeck coefficient against doping and temperature", "of": {"carriers": "electrons"}, "method": {"name": "Boltzmann equation at a constant relaxation time, on r²SCAN's bands with spin–orbit coupling and without rVV10", "program": "The DFT code and BoltzTraP2 26.3.1", "known_error": "In our tests on 18 doped crystals with gaps under 1 eV in r²SCAN, it missed 76 measured coefficients by 24 μV/K in the median, and nine in ten by under 100."}, "notes": ["BoltzTraP2 interpolated the bands from 615 k-points that symmetry leaves distinct, and misses further points near the edges by about 7 meV.", "The undoped values hang on the gap, and the coefficient above all on the assumption that electrons and holes have the same relaxation time. At 300 K they hold only for a perfect crystal, since a real one's defects can outnumber so few carriers.", "Each mass is that of one parabolic band with as many electrons and the same conductivity or Seebeck coefficient. Those are of the electrons alone, and count the undoped crystal's own among them.", "The values without an axis are for grains of all orientations side by side.", "While one sign of carrier conducts, the coefficient depends on how the relaxation time changes with energy, and not on its length. The second set of values has scattering in proportion to the density of states, which in doped crystals missed measurements by more, nearly always falling short, and sometimes had the wrong sign.", "Doping only moves the Fermi level in the static crystal's bands, which is crude at 10²¹ per cm³. Phonon drag and polarons are left out, and whether the crystal can be so doped or so heated isn't calculated.", "The remaining notes are on the crystal's structure and ground state.", "A real form can lie above another if it is made at high pressure or temperature. DFT can also misrank two forms, as r²SCAN puts rutile above anatase, and hcp Co above bcc.", "Without spin–orbit coupling, a narrow gap in r²SCAN+rVV10 of a compound of Sb, Te, Hg or Tl can be too wide as well as too narrow."], "caution": "Some of these results are doubtful; see the notes after them.", "values": {"net_doping_per_cm3": [1e+18, 1e+19, 1e+20, 1e+21], "seebeck_coefficient_microvolt_per_K": {"300 K": [-406, -217, -100, -70], "600 K": [-288, -357, -210, -131], "900 K": [-44, -263, -303, -179]}, "seebeck_coefficient_with_scattering_by_density_of_states_microvolt_per_K": {"300 K": [-349, -156, -18, -12], "600 K": [-278, -242, -79, -32], "900 K": [-30, -165, -139, -56]}, "seebeck_coefficient_by_axis_microvolt_per_K": {"a": {"300 K": [-434, -244, -127, -72], "600 K": [-219, -399, -243, -134], "900 K": [11, -240, -328, -183]}, "c": {"300 K": [-390, -200, -72, -67], "600 K": [-366, -317, -166, -123], "900 K": [-158, -301, -264, -171]}}, "conductivity_over_relaxation_time_1e18_per_ohm_m_s": {"300 K": [0.17, 1.7, 13, 110], "600 K": [0.24, 1.4, 13, 110], "900 K": [1.6, 2.0, 12, 110]}, "conductivity_over_relaxation_time_by_axis_1e18_per_ohm_m_s": {"a": {"300 K": [0.09, 0.92, 10, 120], "600 K": [0.19, 1.0, 11, 120], "900 K": [1.7, 1.9, 11, 120]}, "c": {"300 K": [0.33, 3.1, 20, 99], "600 K": [0.33, 2.1, 17, 100], "900 K": [1.6, 2.3, 14, 100]}}, "undoped_seebeck_coefficient_microvolt_per_K": {"300 K": -68, "600 K": -2, "900 K": -12}, "undoped_seebeck_coefficient_with_scattering_by_density_of_states_microvolt_per_K": {"300 K": -312, "600 K": -98, "900 K": -8}, "undoped_seebeck_coefficient_by_axis_microvolt_per_K": {"a": {"300 K": 249, "600 K": 117, "900 K": 44}, "c": {"300 K": -398, "600 K": -192, "900 K": -132}}, "undoped_conductivity_over_relaxation_time_1e18_per_ohm_m_s": {"300 K": 0.001, "600 K": 0.19, "900 K": 1.6}, "undoped_conductivity_over_relaxation_time_by_axis_1e18_per_ohm_m_s": {"a": {"300 K": 0.00079, "600 K": 0.18, "900 K": 1.7}, "c": {"300 K": 0.0015, "600 K": 0.22, "900 K": 1.6}}, "undoped_carriers_of_each_sign_per_cm3": {"300 K": 3300000000000000.0, "600 K": 7e+17, "900 K": 6.4e+18}, "fermi_level_above_the_conduction_band_bottom_eV": {"300 K": [-0.06, 0.01, 0.12, 0.32], "600 K": [-0.17, -0.06, 0.08, 0.3], "900 K": [-0.2, -0.15, 0.02, 0.26]}, "conductivity_mass_in_electron_masses": {"300 K": [0.17, 0.17, 0.21, 0.25], "600 K": [0.2, 0.2, 0.22, 0.25], "900 K": [0.23, 0.23, 0.23, 0.25]}, "seebeck_mass_in_electron_masses": {"300 K": [0.51, 0.51, 0.77, 2.4], "600 K": [0.81, 0.84, 1.1, 2.5], "900 K": [1.4, 1.5, 1.7, 2.7]}, "highest_power_factor_over_relaxation_time_1e10_W_per_m_K2_s": {"300 K": 55, "600 K": 190, "900 K": 370}, "doping_at_that_power_factor_per_cm3": {"300 K": 1e+21, "600 K": 1e+21, "900 K": 1e+21}, "seebeck_coefficient_at_that_power_factor_microvolt_per_K": {"300 K": -70, "600 K": -131, "900 K": -179}, "with_a_coefficient_of_at_least_100_microvolt_per_K": {"highest_power_factor_over_relaxation_time_1e10_W_per_m_K2_s": {"300 K": 13}, "doping_at_that_power_factor_per_cm3": {"300 K": 1e+20}, "seebeck_coefficient_at_that_power_factor_microvolt_per_K": {"300 K": -100}}, "gap_of_these_bands_eV": 0.43}, "structure": {"cell": {"a": 4.172, "c": 10.811}, "sites": [["Ge", "3a", 0, 0, 0], ["Te", "3a", 0, 0, 0.4677]], "relaxed_in": "r²SCAN+rVV10", "starting_structure": "a calculated one from the Materials Project"}, "ground_state": {"method": "r²SCAN+rVV10", "program": "dft", "energy_above_hull_meV_per_atom": 24, "magnetic_order": "none"}, "notes_on_the_results": {"notes": ["The undoped crystal's own electrons and holes change the coefficient by 10 μV/K or more up to 10¹⁸ per cm³ at 600 K and up to 10¹⁹ at 900 K, and the second set's often at heavier doping and lower temperature too. Those values hang on the gap, and on giving electrons and holes the same relaxation time. r²SCAN usually makes a gap too narrow. HSE06 gives these bands a gap of 0.61 eV.", "The bands have a gap of 0.43 eV, against a gap of 0.52 eV without spin–orbit coupling.", "Within 0.3 eV of their bottom, the conduction bands have minima at the zone-boundary point k = (0.5, 0, 0.5) (3 valleys) and at a point near k = (0.02, 0.02, 1.5) (one valley, with one spin, 0.14 eV higher). Here k is in the reciprocal axes of the conventional cell. Valleys with a barrier of under 15 meV between them count as one. Where the coupling parts the spins, a valley that is named for a point may lie beside it.", "The highest power factor is sought among the dopings of 10¹⁷ to 10²¹ per cm³ that give the coefficient the carriers' own sign, and leave the Fermi level within 0.5 eV of the gap. At 300, 600 and 900 K it is still rising at one of those limits. At 300 K its coefficient is under 100 μV/K in size, so the carriers' own conduction of heat would leave a poor thermoelectric.", "The remaining notes are on the crystal's structure and ground state.", "The crystal lies 24 meV per atom above another structure of this formula, one from Alexandria in space group R-3m, whose strongest bonds, judged by their lengths, form layers."]}, "run_times": {"this_property": ["r²SCAN single point, 2 runs (2 atoms): 1 s (196 k-points) and 2 s (9×9×9 k-mesh) on 4 vCPUs (AMD EPYC).", "r²SCAN single point with band energies, 3 runs (2 atoms, 432 k-points): from 2 s (bands at 11 k-points) to 5 s (bands at 249 k-points) on 4 vCPUs (AMD EPYC), summing to 11 s.", "r²SCAN+SOC single point with band energies, 3 runs (2 atoms, 7×7×7 k-mesh): from 21 s (bands at 85 k-points) to 39 s (bands at 291 k-points) on 4 vCPUs (AMD EPYC), summing to 96 s.", "BoltzTraP2, band interpolation and Boltzmann transport (2 atoms, 8 bands, 615 irreducible k-points): 11 s on 4 vCPUs (AMD EPYC).", "BoltzTraP2, band interpolation and search for valleys (2 atoms, 8 bands, 615 irreducible k-points): 8 s on 4 vCPUs (AMD EPYC).", "Together these used 8.6 vCPU-minutes."]}}